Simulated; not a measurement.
{"material": "amorphous Si₀.₇Sr₀.₃O₁.₂₄N₀.₃₁ on GaN", "family": "amorphous insulators on GaN and silicon carbide", "design": {"channel": "GaN", "host": "Si", "guest": "Sr", "share": 0.3, "nitrogen": 0.2}, "what": "one periodic stack of amorphous Si₀.₇Sr₀.₃O₁.₂₄N₀.₃₁ and GaN(0001), with two interfaces", "formula": "Ga120Sr14H18N136O65Si33", "method": "Quenched from the melt with the learned potential PET-MAD, and partly relaxed in r²SCAN with the channel's inner planes held. The barriers use this stack's line-up, HSE06 edges for the channel, and dielectric-dependent PBE0 edges for the vibrating glass. The channel is two mirrored halves, whose backs are capped with hydrogen and face each other across a gap.", "check_against_measurements": {"summary": "Barriers for holes were compared with 18 photoemission values from three groups, mostly of simple oxides on GaN. A change of insulator within one group's values was 0.63 eV off, against 1.03 eV for predicting no change, but among the metal oxides alone it was hardly better than predicting no change. Barriers for electrons failed the same check (1.6 eV off, no better than no change), and oxynitrides, the interface's own dipole and the other properties are unchecked.", "properties": {"barrier for holes": {"bar": "missed, with an error in a change of 0.63 eV, where 0.5 was allowed and predicting no change gives 1.03", "least_change_taken_as_resolved": "0.65 eV"}}, "failed": {"barrier for electrons": "an error in a change of 1.63 eV, against a bar of 0.50 and 1.60 for predicting no change"}}, "known_limit": "Against 12 measured cases on GaN and SiC, ten of this method's conduction edges were within about 0.8 eV, as often high as low. MgO's was about 3 eV too low, and that of an oxide of Al and Ti 1.5 eV too high. So a change in the barrier for electrons between insulators was no better than predicting none.", "caveats": ["By our own rule, a cell is partly crystallised if its cations' strongest Bragg peak is over half a perfect crystal's. Glassy ones have 0.15 to 0.4 of it, and some lie between.", "The hybrid's gaps of these glasses can miss those of real films by about 2 eV either way. Silica's is 9.9 eV against a measured 8.9 (Afanas'ev and Stesmans, 2000), and MgO's barriers on GaN are 2.3 eV for holes and 0.1 for electrons, against a measured 1.2 and 2.8 (Supardan and colleagues, 2019)."], "against_photoemission": "This very pair wasn't compared. In the check's SiO₂ on GaN, the barrier for holes is within 0.1 eV of the median of 2 series of measurements (whose values span 1.2 eV). Nitrogen moves the valence edge, and this design may miss by another amount.", "quench_ps": 13.8, "partly_crystallised": false, "strongest_bragg_peak_of_the_cations": 0.206, "barriers_ev": {"electrons": 3.327, "holes": 0.054}, "r2scan_gap_at_one_k_point_ev": 0.975, "largest_force_left_ev_angstrom": 0.165, "structure_from_learned_potential": {"lattice_angstrom": [[9.567, 5.524, 0.0], [-9.567, 5.524, 0.0], [0.0, 0.0, 48.462]], "sites_fractional": [["Ga", 0.0012, 0.498, 0.5776], ["Ga", 0.1659, 0.8326, 0.5781], ["Ga", 0.0073, 0.0056, 0.5775], ["Ga", 0.17, 0.3341, 0.5817], ["Ga", 0.3306, 0.6728, 0.5837], ["Ga", 0.3318, 0.1653, 0.5797], ["Ga", 0.4972, 0.5007, 0.5732], ["Ga", 0.6781, 0.8439, 0.5808], ["Ga", 0.5012, 0.0058, 0.5779], ["Ga", 0.6684, 0.3322, 0.5788], ["Ga", 0.836, 0.6635, 0.5784], ["Ga", 0.8368, 0.1709, 0.5764], ["N", 0.168, 0.6659, 0.5658], ["N", 0.3332, 0.0013, 0.5642], ["N", 0.1712, 0.1701, 0.5647], ["N", 0.3343, 0.5092, 0.5671], ["N", 0.5037, 0.8348, 0.5688], ["N", 0.5003, 0.3341, 0.5665], ["N", 0.6683, 0.6699, 0.5675], ["N", 0.8383, 0.0021, 0.5645], ["N", 0.6683, 0.1687, 0.5647], ["N", 0.8338, 0.4985, 0.5642], ["N", 0.9982, 0.8334, 0.5659], ["N", 0.0066, 0.3354, 0.5652], ["Ga", 0.1674, 0.6666, 0.5256], ["Ga", 0.3331, 0.0004, 0.525], ["Ga", 0.1675, 0.1676, 0.5253], ["Ga", 0.3307, 0.5012, 0.5257], ["Ga", 0.4999, 0.8327, 0.5268], ["Ga", 0.4997, 0.3313, 0.5251], ["Ga", 0.6685, 0.6689, 0.5253], ["Ga", 0.8341, 0.0001, 0.5249], ["Ga", 0.6667, 0.1668, 0.5248], ["Ga", 0.8336, 0.4995, 0.5248], ["Ga", 0.0004, 0.8338, 0.5254], ["Ga", 0.0016, 0.3337, 0.5253], ["N", 0.0, 0.5, 0.5122], ["N", 0.1667, 0.8333, 0.5122], ["N", 0.0, 0.0, 0.5122], ["N", 0.1667, 0.3333, 0.5122], ["N", 0.3333, 0.6667, 0.5122], ["N", 0.3333, 0.1667, 0.5122], ["N", 0.5, 0.5, 0.5122], ["N", 0.6667, 0.8333, 0.5122], ["N", 0.5, 0.0, 0.5122], ["N", 0.6667, 0.3333, 0.5122], ["N", 0.8333, 0.6667, 0.5122], ["N", 0.8333, 0.1667, 0.5122], ["Ga", 0.0, 0.5, 0.4718], ["Ga", 0.1667, 0.8333, 0.4718], ["Ga", 0.0, 0.0, 0.4718], ["Ga", 0.1667, 0.3333, 0.4718], ["Ga", 0.3333, 0.6667, 0.4718], ["Ga", 0.3333, 0.1667, 0.4718], ["Ga", 0.5, 0.5, 0.4718], ["Ga", 0.6667, 0.8333, 0.4718], ["Ga", 0.5, 0.0, 0.4718], ["Ga", 0.6667, 0.3333, 0.4718], ["Ga", 0.8333, 0.6667, 0.4718], ["Ga", 0.8333, 0.1667, 0.4718], ["N", 0.1667, 0.6667, 0.4586], ["N", 0.3333, 1.0, 0.4586], ["N", 0.1667, 0.1667, 0.4586], ["N", 0.3333, 0.5, 0.4586], ["N", 0.5, 0.8333, 0.4586], ["N", 0.5, 0.3333, 0.4586], ["N", 0.6667, 0.6667, 0.4586], ["N", 0.8333, 1.0, 0.4586], ["N", 0.6667, 0.1667, 0.4586], ["N", 0.8333, 0.5, 0.4586], ["N", 0.0, 0.8333, 0.4586], ["N", 1.0, 0.3333, 0.4586], ["Ga", 0.1667, 0.6667, 0.4182], ["Ga", 0.3333, 1.0, 0.4182], ["Ga", 0.1667, 0.1667, 0.4182], ["Ga", 0.3333, 0.5, 0.4182], ["Ga", 0.5, 0.8333, 0.4182], ["Ga", 0.5, 0.3333, 0.4182], ["Ga", 0.6667, 0.6667, 0.4182], ["Ga", 0.8333, 1.0, 0.4182], ["Ga", 0.6667, 0.1667, 0.4182], ["Ga", 0.8333, 0.5, 0.4182], ["Ga", 0.0, 0.8333, 0.4182], ["Ga", 1.0, 0.3333, 0.4182], ["N", 0.0, 0.5, 0.405], ["N", 0.1667, 0.8333, 0.405], ["N", 0.0, 0.0, 0.405], ["N", 0.1667, 0.3333, 0.405], ["N", 0.3333, 0.6667, 0.405], ["N", 0.3333, 0.1667, 0.405], ["N", 0.5, 0.5, 0.405], ["N", 0.6667, 0.8333, 0.405], ["N", 0.5, 0.0, 0.405], ["N", 0.6667, 0.3333, 0.405], ["N", 0.8333, 0.6667, 0.405], ["N", 0.8333, 0.1667, 0.405], ["Ga", 0.0, 0.5, 0.3646], ["Ga", 0.1667, 0.8333, 0.3646], ["Ga", 0.0, 0.0, 0.3646], ["Ga", 0.1667, 0.3333, 0.3646], ["Ga", 0.3333, 0.6667, 0.3646], ["Ga", 0.3333, 0.1667, 0.3646], ["Ga", 0.5, 0.5, 0.3646], ["Ga", 0.6667, 0.8333, 0.3646], ["Ga", 0.5, 0.0, 0.3646], ["Ga", 0.6667, 0.3333, 0.3646], ["Ga", 0.8333, 0.6667, 0.3646], ["Ga", 0.8333, 0.1667, 0.3646], ["N", 0.1667, 0.6667, 0.3514], ["N", 0.3333, 1.0, 0.3514], ["N", 0.1667, 0.1667, 0.3514], ["N", 0.3333, 0.5, 0.3514], ["N", 0.5, 0.8333, 0.3514], ["N", 0.5, 0.3333, 0.3514], ["N", 0.6667, 0.6667, 0.3514], ["N", 0.8333, 1.0, 0.3514], ["N", 0.6667, 0.1667, 0.3514], ["N", 0.8333, 0.5, 0.3514], ["N", 0.0, 0.8333, 0.3514], ["N", 1.0, 0.3333, 0.3514], ["H", 0.3333, 1.0, 0.3303], ["H", 0.1667, 0.1667, 0.3303], ["H", 0.3333, 0.5, 0.3303], ["H", 0.5, 0.8333, 0.3303], ["H", 0.6667, 0.6667, 0.3303], ["H", 0.6667, 0.1667, 0.3303], ["H", 0.8333, 0.5, 0.3303], ["H", 0.0, 0.8333, 0.3303], ["H", 1.0, 0.3333, 0.3303], ["Ga", 0.0028, 0.5006, 0.0026], ["Ga", 0.1766, 0.8354, 0.9999], ["Ga", 0.9999, 0.0008, 0.0005], ["Ga", 0.1662, 0.3362, 0.9996], ["Ga", 0.3368, 0.6667, 0.0024], ["Ga", 0.3335, 0.1605, 0.9987], ["Ga", 0.4966, 0.4954, 0.9986], ["Ga", 0.6711, 0.8329, 0.0016], ["Ga", 0.5039, 0.9981, 0.0026], ["Ga", 0.6657, 0.3392, 0.9962], ["Ga", 0.8422, 0.6701, 0.0031], ["Ga", 0.8346, 0.1724, 0.0025], ["N", 0.1696, 0.6656, 0.0137], ["N", 0.3373, 0.9987, 0.0144], ["N", 0.1681, 0.1687, 0.0118], ["N", 0.335, 0.4994, 0.0137], ["N", 0.5024, 0.8295, 0.0153], ["N", 0.4973, 0.3311, 0.012], ["N", 0.6699, 0.6617, 0.0121], ["N", 0.8336, 0.0031, 0.0138], ["N", 0.6664, 0.1731, 0.0129], ["N", 0.8359, 0.5008, 0.0127], ["N", 0.0072, 0.8357, 0.0134], ["N", 0.0039, 0.3367, 0.0152], ["Ga", 0.1673, 0.667, 0.0542], ["Ga", 0.3337, 0.0002, 0.054], ["Ga", 0.1677, 0.1675, 0.0529], ["Ga", 0.3336, 0.4994, 0.0538], ["Ga", 0.5001, 0.8329, 0.0548], ["Ga", 0.4996, 0.3326, 0.0526], ["Ga", 0.6659, 0.6652, 0.0536], ["Ga", 0.8334, 0.0006, 0.054], ["Ga", 0.6664, 0.1684, 0.0534], ["Ga", 0.8326, 0.4987, 0.0538], ["Ga", 0.0018, 0.8343, 0.054], ["Ga", 0.0013, 0.3338, 0.0547], ["N", 0.0, 0.5, 0.0668], ["N", 0.1667, 0.8333, 0.0668], ["N", 0.0, 0.0, 0.0668], ["N", 0.1667, 0.3333, 0.0668], ["N", 0.3333, 0.6667, 0.0668], ["N", 0.3333, 0.1667, 0.0668], ["N", 0.5, 0.5, 0.0668], ["N", 0.6667, 0.8333, 0.0668], ["N", 0.5, 0.0, 0.0668], ["N", 0.6667, 0.3333, 0.0668], ["N", 0.8333, 0.6667, 0.0668], ["N", 0.8333, 0.1667, 0.0668], ["Ga", 0.0, 0.5, 0.1072], ["Ga", 0.1667, 0.8333, 0.1072], ["Ga", 0.0, 0.0, 0.1072], ["Ga", 0.1667, 0.3333, 0.1072], ["Ga", 0.3333, 0.6667, 0.1072], ["Ga", 0.3333, 0.1667, 0.1072], ["Ga", 0.5, 0.5, 0.1072], ["Ga", 0.6667, 0.8333, 0.1072], ["Ga", 0.5, 0.0, 0.1072], ["Ga", 0.6667, 0.3333, 0.1072], ["Ga", 0.8333, 0.6667, 0.1072], ["Ga", 0.8333, 0.1667, 0.1072], ["N", 0.1667, 0.6667, 0.1204], ["N", 0.3333, 1.0, 0.1204], ["N", 0.1667, 0.1667, 0.1204], ["N", 0.3333, 0.5, 0.1204], ["N", 0.5, 0.8333, 0.1204], ["N", 0.5, 0.3333, 0.1204], ["N", 0.6667, 0.6667, 0.1204], ["N", 0.8333, 1.0, 0.1204], ["N", 0.6667, 0.1667, 0.1204], ["N", 0.8333, 0.5, 0.1204], ["N", 0.0, 0.8333, 0.1204], ["N", 1.0, 0.3333, 0.1204], ["Ga", 0.1667, 0.6667, 0.1608], ["Ga", 0.3333, 1.0, 0.1608], ["Ga", 0.1667, 0.1667, 0.1608], ["Ga", 0.3333, 0.5, 0.1608], ["Ga", 0.5, 0.8333, 0.1608], ["Ga", 0.5, 0.3333, 0.1608], ["Ga", 0.6667, 0.6667, 0.1608], ["Ga", 0.8333, 1.0, 0.1608], ["Ga", 0.6667, 0.1667, 0.1608], ["Ga", 0.8333, 0.5, 0.1608], ["Ga", 0.0, 0.8333, 0.1608], ["Ga", 1.0, 0.3333, 0.1608], ["N", 0.0, 0.5, 0.174], ["N", 0.1667, 0.8333, 0.174], ["N", 0.0, 0.0, 0.174], ["N", 0.1667, 0.3333, 0.174], ["N", 0.3333, 0.6667, 0.174], ["N", 0.3333, 0.1667, 0.174], ["N", 0.5, 0.5, 0.174], ["N", 0.6667, 0.8333, 0.174], ["N", 0.5, 0.0, 0.174], ["N", 0.6667, 0.3333, 0.174], ["N", 0.8333, 0.6667, 0.174], ["N", 0.8333, 0.1667, 0.174], ["Ga", 0.0, 0.5, 0.2144], ["Ga", 0.1667, 0.8333, 0.2144], ["Ga", 0.0, 0.0, 0.2144], ["Ga", 0.1667, 0.3333, 0.2144], ["Ga", 0.3333, 0.6667, 0.2144], ["Ga", 0.3333, 0.1667, 0.2144], ["Ga", 0.5, 0.5, 0.2144], ["Ga", 0.6667, 0.8333, 0.2144], ["Ga", 0.5, 0.0, 0.2144], ["Ga", 0.6667, 0.3333, 0.2144], ["Ga", 0.8333, 0.6667, 0.2144], ["Ga", 0.8333, 0.1667, 0.2144], ["N", 0.1667, 0.6667, 0.2276], ["N", 0.3333, 1.0, 0.2276], ["N", 0.1667, 0.1667, 0.2276], ["N", 0.3333, 0.5, 0.2276], ["N", 0.5, 0.8333, 0.2276], ["N", 0.5, 0.3333, 0.2276], ["N", 0.6667, 0.6667, 0.2276], ["N", 0.8333, 1.0, 0.2276], ["N", 0.6667, 0.1667, 0.2276], ["N", 0.8333, 0.5, 0.2276], ["N", 0.0, 0.8333, 0.2276], ["N", 1.0, 0.3333, 0.2276], ["H", 0.3333, 1.0, 0.2486], ["H", 0.1667, 0.1667, 0.2486], ["H", 0.3333, 0.5, 0.2486], ["H", 0.5, 0.8333, 0.2486], ["H", 0.6667, 0.6667, 0.2486], ["H", 0.6667, 0.1667, 0.2486], ["H", 0.8333, 0.5, 0.2486], ["H", 0.0, 0.8333, 0.2486], ["H", 1.0, 0.3333, 0.2486], ["Sr", 0.2128, 0.7341, 0.7233], ["O", 0.4535, 0.3004, 0.7834], ["Si", 0.8695, 0.0376, 0.6277], ["O", 0.3679, 0.6708, 0.961], ["N", 0.8349, 0.6767, 0.8293], ["O", 0.5493, 0.6065, 0.7018], ["O", 0.0032, 0.3252, 0.7115], ["O", 0.3783, 0.5447, 0.7551], ["N", 0.6607, 0.8777, 0.7312], ["Si", 0.4001, 0.4968, 0.8345], ["O", 0.971, 0.5749, 0.707], ["O", 0.7114, 0.5007, 0.7879], ["O", 0.889, 0.2357, 0.8657], ["Si", 0.0585, 0.6793, 0.9462], ["O", 0.6908, 0.3472, 0.6165], ["O", 0.6609, 0.5276, 0.8708], ["Si", 0.2649, 0.9746, 0.9421], ["Sr", 0.7095, 0.6702, 0.6543], ["Si", 0.9334, 0.848, 0.8399], ["O", 0.8421, 0.8314, 0.9173], ["O", 0.232, 0.1359, 0.8128], ["Si", 0.9601, 0.8736, 0.9395], ["N", 0.2974, 0.4277, 0.8047], ["O", 0.5594, 0.2385, 0.8673], ["O", 0.9567, 0.9661, 0.9646], ["O", 0.338, 0.9131, 0.6556], ["Sr", 0.47, 0.9154, 0.7938], ["O", 0.4495, 0.4838, 0.9609], ["O", 0.5267, 0.9655, 0.9663], ["Si", 0.9973, 0.355, 0.9502], ["O", 0.3254, 0.502, 0.9157], ["O", 0.4142, 0.3515, 0.8373], ["O", 0.8344, 0.1505, 0.6136], ["O", 0.9701, 0.5547, 0.803], ["Si", 0.0377, 0.8693, 0.7484], ["O", 0.8828, 0.8651, 0.7496], ["O", 0.739, 0.8789, 0.6185], ["Si", 0.6126, 0.3492, 0.7707], ["O", 0.121, 0.6569, 0.6624], ["O", 0.0755, 0.6769, 0.9135], ["Si", 0.5909, 0.7667, 0.7023], ["O", 0.842, 0.4904, 0.6597], ["Sr", 0.7897, 0.3325, 0.7215], ["O", 0.7931, 0.8272, 0.8579], ["Si", 0.2504, 0.5043, 0.7764], ["Sr", 0.3938, 0.3791, 0.7219], ["O", 0.1522, 0.2094, 0.7274], ["O", 0.5706, 0.0132, 0.8819], ["N", 0.3844, 0.0043, 0.9181], ["N", 0.0792, 0.9223, 0.8586], ["Sr", 0.6891, 0.5678, 0.9267], ["Si", 0.1958, 0.1893, 0.6314], ["Si", 0.1096, 0.6936, 0.7899], ["Si", 0.834, 0.4836, 0.6258], ["Si", 0.9262, 0.3581, 0.8876], ["O", 0.935, 0.2944, 0.9196], ["Si", 0.3451, 0.2968, 0.8064], ["O", 0.9242, 0.7081, 0.953], ["O", 0.8629, 0.2383, 0.967], ["O", 0.8878, 0.0862, 0.659], ["Si", 0.6914, 0.658, 0.8476], ["O", 0.1019, 0.3702, 0.764], ["N", 0.1873, 0.8465, 0.6159], ["Si", 0.439, 0.9064, 0.9019], ["O", 0.3093, 0.6849, 0.6226], ["O", 0.4603, 0.8073, 0.7009], ["O", 0.6697, 0.3805, 0.9601], ["Si", 0.1889, 0.8665, 0.846], ["O", 0.9008, 0.1242, 0.7499], ["N", 0.3096, 0.1386, 0.6191], ["O", 0.8261, 0.6221, 0.6157], ["O", 0.0398, 0.7325, 0.7628], ["Si", 0.526, 0.0784, 0.8551], ["Si", 0.5209, 0.8276, 0.953], ["Si", 0.5484, 0.9465, 0.7231], ["O", 0.6271, 0.0889, 0.7058], ["O", 0.7605, 0.408, 0.8348], ["Si", 0.9684, 0.6311, 0.677], ["O", 0.0172, 0.0423, 0.617], ["Sr", 0.2944, 0.1444, 0.8779], ["N", 0.1973, 0.3303, 0.6188], ["O", 0.1369, 0.0007, 0.7683], ["O", 0.5337, 0.8565, 0.9208], ["Si", 0.3226, 0.5034, 0.9488], ["O", 0.6849, 0.2564, 0.775], ["N", 0.1954, 0.8181, 0.9616], ["O", 0.6054, 0.3878, 0.7393], ["O", 0.1059, 0.888, 0.7192], ["O", 0.9352, 0.7543, 0.6723], ["N", 0.5556, 0.6374, 0.8295], ["Sr", 0.6142, 0.6633, 0.7764], ["Sr", 0.6081, 0.001, 0.658], ["Sr", 0.0115, 0.0, 0.6903], ["O", 0.6148, 0.0872, 0.8287], ["Si", 0.1563, 0.6556, 0.8867], ["O", 0.486, 0.0351, 0.6148], ["Si", 0.701, 0.3968, 0.8665], ["O", 0.9746, 0.4846, 0.6155], ["N", 0.1628, 0.8474, 0.8097], ["Si", 0.0476, 0.2607, 0.7367], ["Sr", 0.6473, 0.1958, 0.9308], ["O", 0.3267, 0.5044, 0.8626], ["N", 0.1585, 0.3865, 0.9613], ["O", 0.7192, 0.9308, 0.7836], ["O", 0.1596, 0.2613, 0.8893], ["Si", 0.7968, 0.9564, 0.7542], ["Si", 0.2305, 0.757, 0.6385], ["O", 0.6412, 0.8004, 0.9645], ["Sr", 0.8336, 0.2214, 0.8086], ["N", 0.2313, 0.6483, 0.7832], ["Si", 0.3314, 0.9999, 0.6266], ["O", 0.1249, 0.705, 0.8577], ["O", 0.1857, 0.1854, 0.6642], ["Sr", 0.9131, 0.0483, 0.8875], ["O", 0.01, 0.5173, 0.9593], ["N", 0.8055, 0.4087, 0.8925], ["O", 0.9694, 0.9422, 0.8114], ["O", 0.1195, 0.9561, 0.9269], ["N", 0.3545, 0.9802, 0.8525], ["O", 0.6853, 0.8426, 0.6759], ["Si", 0.8236, 0.5386, 0.8131], ["O", 0.3219, 0.7518, 0.8916], ["Si", 0.1267, 0.9812, 0.801], ["Si", 0.222, 0.4263, 0.8881], ["Sr", 0.0569, 0.3524, 0.6579], ["O", 0.3225, 0.1097, 0.9626], ["O", 0.4383, 0.9303, 0.746], ["N", 0.1027, 0.4834, 0.8865]]}, "structure_after_r2scan": {"lattice_angstrom": [[9.567, 5.524, 0.0], [-9.567, 5.524, 0.0], [0.0, 0.0, 48.462]], "sites_fractional": [["Ga", 0.9996, 0.4969, 0.5777], ["Ga", 0.1642, 0.8312, 0.578], ["Ga", 0.0058, 0.0048, 0.5778], ["Ga", 0.1684, 0.3335, 0.5822], ["Ga", 0.329, 0.6722, 0.5836], ["Ga", 0.3299, 0.1637, 0.5801], ["Ga", 0.4959, 0.4992, 0.5732], ["Ga", 0.6764, 0.8402, 0.5801], ["Ga", 0.4997, 0.0048, 0.5781], ["Ga", 0.6676, 0.3315, 0.5789], ["Ga", 0.8346, 0.6626, 0.5787], ["Ga", 0.8354, 0.1683, 0.5779], ["N", 0.1663, 0.6647, 0.5656], ["N", 0.332, 0.0007, 0.5643], ["N", 0.17, 0.1694, 0.5649], ["N", 0.3327, 0.5077, 0.5671], ["N", 0.5028, 0.8343, 0.5686], ["N", 0.499, 0.3323, 0.5665], ["N", 0.6671, 0.6673, 0.5669], ["N", 0.8377, 0.0021, 0.5646], ["N", 0.6684, 0.1676, 0.5652], ["N", 0.8327, 0.4979, 0.5642], ["N", 0.9965, 0.8329, 0.5659], ["N", 0.0035, 0.3329, 0.5657], ["Ga", 0.167, 0.6663, 0.5257], ["Ga", 0.333, 0.0004, 0.5251], ["Ga", 0.1674, 0.1675, 0.5255], ["Ga", 0.3304, 0.5011, 0.5259], ["Ga", 0.4996, 0.8327, 0.5268], ["Ga", 0.4995, 0.3311, 0.5252], ["Ga", 0.6683, 0.6684, 0.5253], ["Ga", 0.8344, 0.0007, 0.525], ["Ga", 0.6671, 0.1667, 0.5253], ["Ga", 0.8336, 0.4996, 0.5249], ["Ga", 0.9999, 0.8338, 0.5255], ["Ga", 0.0009, 0.3331, 0.5258], ["N", 0.0, 0.5, 0.5122], ["N", 0.1667, 0.8333, 0.5122], ["N", 0.0, 0.0, 0.5122], ["N", 0.1667, 0.3333, 0.5122], ["N", 0.3333, 0.6667, 0.5122], ["N", 0.3333, 0.1667, 0.5122], ["N", 0.5, 0.5, 0.5122], ["N", 0.6667, 0.8333, 0.5122], ["N", 0.5, 0.0, 0.5122], ["N", 0.6667, 0.3333, 0.5122], ["N", 0.8333, 0.6667, 0.5122], ["N", 0.8333, 0.1667, 0.5122], ["Ga", 0.0, 0.5, 0.4718], ["Ga", 0.1667, 0.8333, 0.4718], ["Ga", 0.0, 0.0, 0.4718], ["Ga", 0.1667, 0.3333, 0.4718], ["Ga", 0.3333, 0.6667, 0.4718], ["Ga", 0.3333, 0.1667, 0.4718], ["Ga", 0.5, 0.5, 0.4718], ["Ga", 0.6667, 0.8333, 0.4718], ["Ga", 0.5, 0.0, 0.4718], ["Ga", 0.6667, 0.3333, 0.4718], ["Ga", 0.8333, 0.6667, 0.4718], ["Ga", 0.8333, 0.1667, 0.4718], ["N", 0.1667, 0.6667, 0.4586], ["N", 0.3333, 1.0, 0.4586], ["N", 0.1667, 0.1667, 0.4586], ["N", 0.3333, 0.5, 0.4586], ["N", 0.5, 0.8333, 0.4586], ["N", 0.5, 0.3333, 0.4586], ["N", 0.6667, 0.6667, 0.4586], ["N", 0.8333, 1.0, 0.4586], ["N", 0.6667, 0.1667, 0.4586], ["N", 0.8333, 0.5, 0.4586], ["N", 0.0, 0.8333, 0.4586], ["N", 1.0, 0.3333, 0.4586], ["Ga", 0.1667, 0.6667, 0.4182], ["Ga", 0.3333, 1.0, 0.4182], ["Ga", 0.1667, 0.1667, 0.4182], ["Ga", 0.3333, 0.5, 0.4182], ["Ga", 0.5, 0.8333, 0.4182], ["Ga", 0.5, 0.3333, 0.4182], ["Ga", 0.6667, 0.6667, 0.4182], ["Ga", 0.8333, 1.0, 0.4182], ["Ga", 0.6667, 0.1667, 0.4182], ["Ga", 0.8333, 0.5, 0.4182], ["Ga", 0.0, 0.8333, 0.4182], ["Ga", 1.0, 0.3333, 0.4182], ["N", 0.0, 0.5, 0.405], ["N", 0.1667, 0.8333, 0.405], ["N", 0.0, 0.0, 0.405], ["N", 0.1667, 0.3333, 0.405], ["N", 0.3333, 0.6667, 0.405], ["N", 0.3333, 0.1667, 0.405], ["N", 0.5, 0.5, 0.405], ["N", 0.6667, 0.8333, 0.405], ["N", 0.5, 0.0, 0.405], ["N", 0.6667, 0.3333, 0.405], ["N", 0.8333, 0.6667, 0.405], ["N", 0.8333, 0.1667, 0.405], ["Ga", 0.0, 0.5, 0.3646], ["Ga", 0.1667, 0.8333, 0.3646], ["Ga", 0.0, 0.0, 0.3646], ["Ga", 0.1667, 0.3333, 0.3646], ["Ga", 0.3333, 0.6667, 0.3646], ["Ga", 0.3333, 0.1667, 0.3646], ["Ga", 0.5, 0.5, 0.3646], ["Ga", 0.6667, 0.8333, 0.3646], ["Ga", 0.5, 0.0, 0.3646], ["Ga", 0.6667, 0.3333, 0.3646], ["Ga", 0.8333, 0.6667, 0.3646], ["Ga", 0.8333, 0.1667, 0.3646], ["N", 0.1667, 0.6667, 0.3514], ["N", 0.3333, 1.0, 0.3514], ["N", 0.1667, 0.1667, 0.3514], ["N", 0.3333, 0.5, 0.3514], ["N", 0.5, 0.8333, 0.3514], ["N", 0.5, 0.3333, 0.3514], ["N", 0.6667, 0.6667, 0.3514], ["N", 0.8333, 1.0, 0.3514], ["N", 0.6667, 0.1667, 0.3514], ["N", 0.8333, 0.5, 0.3514], ["N", 0.0, 0.8333, 0.3514], ["N", 1.0, 0.3333, 0.3514], ["H", 0.3333, 1.0, 0.3303], ["H", 0.1667, 0.1667, 0.3303], ["H", 0.3333, 0.5, 0.3303], ["H", 0.5, 0.8333, 0.3303], ["H", 0.6667, 0.6667, 0.3303], ["H", 0.6667, 0.1667, 0.3303], ["H", 0.8333, 0.5, 0.3303], ["H", 0.0, 0.8333, 0.3303], ["H", 1.0, 0.3333, 0.3303], ["Ga", 0.0001, 0.4994, 0.0026], ["Ga", 0.1744, 0.8349, 0.9998], ["Ga", 0.9969, 0.9995, 0.0006], ["Ga", 0.1629, 0.3357, 0.9989], ["Ga", 0.3343, 0.6653, 0.0018], ["Ga", 0.3305, 0.1597, 0.9986], ["Ga", 0.4936, 0.4945, 0.9974], ["Ga", 0.6686, 0.8325, 0.0005], ["Ga", 0.5014, 0.997, 0.0025], ["Ga", 0.6641, 0.3383, 0.9958], ["Ga", 0.8419, 0.6706, 0.0001], ["Ga", 0.8323, 0.1706, 0.0028], ["N", 0.1679, 0.6647, 0.0136], ["N", 0.3353, 0.9984, 0.0144], ["N", 0.1652, 0.1684, 0.0116], ["N", 0.3325, 0.4984, 0.0133], ["N", 0.5, 0.8282, 0.015], ["N", 0.495, 0.3309, 0.0116], ["N", 0.6687, 0.6615, 0.0111], ["N", 0.8305, 0.0014, 0.014], ["N", 0.6641, 0.1716, 0.013], ["N", 0.834, 0.5016, 0.0124], ["N", 0.005, 0.835, 0.0133], ["N", 0.0019, 0.3363, 0.0152], ["Ga", 0.1673, 0.6669, 0.0539], ["Ga", 0.3334, 0.0001, 0.0539], ["Ga", 0.1671, 0.1675, 0.0527], ["Ga", 0.3333, 0.4993, 0.0534], ["Ga", 0.5, 0.8327, 0.0544], ["Ga", 0.4993, 0.3328, 0.0522], ["Ga", 0.6663, 0.665, 0.0527], ["Ga", 0.8327, 0.0001, 0.0539], ["Ga", 0.6659, 0.1683, 0.0533], ["Ga", 0.8322, 0.4995, 0.0533], ["Ga", 0.0009, 0.8335, 0.0536], ["Ga", 0.0012, 0.3339, 0.0546], ["N", 0.0, 0.5, 0.0668], ["N", 0.1667, 0.8333, 0.0668], ["N", 0.0, 0.0, 0.0668], ["N", 0.1667, 0.3333, 0.0668], ["N", 0.3333, 0.6667, 0.0668], ["N", 0.3333, 0.1667, 0.0668], ["N", 0.5, 0.5, 0.0668], ["N", 0.6667, 0.8333, 0.0668], ["N", 0.5, 0.0, 0.0668], ["N", 0.6667, 0.3333, 0.0668], ["N", 0.8333, 0.6667, 0.0668], ["N", 0.8333, 0.1667, 0.0668], ["Ga", 0.0, 0.5, 0.1072], ["Ga", 0.1667, 0.8333, 0.1072], ["Ga", 0.0, 0.0, 0.1072], ["Ga", 0.1667, 0.3333, 0.1072], ["Ga", 0.3333, 0.6667, 0.1072], ["Ga", 0.3333, 0.1667, 0.1072], ["Ga", 0.5, 0.5, 0.1072], ["Ga", 0.6667, 0.8333, 0.1072], ["Ga", 0.5, 0.0, 0.1072], ["Ga", 0.6667, 0.3333, 0.1072], ["Ga", 0.8333, 0.6667, 0.1072], ["Ga", 0.8333, 0.1667, 0.1072], ["N", 0.1667, 0.6667, 0.1204], ["N", 0.3333, 1.0, 0.1204], ["N", 0.1667, 0.1667, 0.1204], ["N", 0.3333, 0.5, 0.1204], ["N", 0.5, 0.8333, 0.1204], ["N", 0.5, 0.3333, 0.1204], ["N", 0.6667, 0.6667, 0.1204], ["N", 0.8333, 1.0, 0.1204], ["N", 0.6667, 0.1667, 0.1204], ["N", 0.8333, 0.5, 0.1204], ["N", 0.0, 0.8333, 0.1204], ["N", 1.0, 0.3333, 0.1204], ["Ga", 0.1667, 0.6667, 0.1608], ["Ga", 0.3333, 1.0, 0.1608], ["Ga", 0.1667, 0.1667, 0.1608], ["Ga", 0.3333, 0.5, 0.1608], ["Ga", 0.5, 0.8333, 0.1608], ["Ga", 0.5, 0.3333, 0.1608], ["Ga", 0.6667, 0.6667, 0.1608], ["Ga", 0.8333, 1.0, 0.1608], ["Ga", 0.6667, 0.1667, 0.1608], ["Ga", 0.8333, 0.5, 0.1608], ["Ga", 0.0, 0.8333, 0.1608], ["Ga", 1.0, 0.3333, 0.1608], ["N", 0.0, 0.5, 0.174], ["N", 0.1667, 0.8333, 0.174], ["N", 0.0, 0.0, 0.174], ["N", 0.1667, 0.3333, 0.174], ["N", 0.3333, 0.6667, 0.174], ["N", 0.3333, 0.1667, 0.174], ["N", 0.5, 0.5, 0.174], ["N", 0.6667, 0.8333, 0.174], ["N", 0.5, 0.0, 0.174], ["N", 0.6667, 0.3333, 0.174], ["N", 0.8333, 0.6667, 0.174], ["N", 0.8333, 0.1667, 0.174], ["Ga", 0.0, 0.5, 0.2144], ["Ga", 0.1667, 0.8333, 0.2144], ["Ga", 0.0, 0.0, 0.2144], ["Ga", 0.1667, 0.3333, 0.2144], ["Ga", 0.3333, 0.6667, 0.2144], ["Ga", 0.3333, 0.1667, 0.2144], ["Ga", 0.5, 0.5, 0.2144], ["Ga", 0.6667, 0.8333, 0.2144], ["Ga", 0.5, 0.0, 0.2144], ["Ga", 0.6667, 0.3333, 0.2144], ["Ga", 0.8333, 0.6667, 0.2144], ["Ga", 0.8333, 0.1667, 0.2144], ["N", 0.1667, 0.6667, 0.2276], ["N", 0.3333, 1.0, 0.2276], ["N", 0.1667, 0.1667, 0.2276], ["N", 0.3333, 0.5, 0.2276], ["N", 0.5, 0.8333, 0.2276], ["N", 0.5, 0.3333, 0.2276], ["N", 0.6667, 0.6667, 0.2276], ["N", 0.8333, 1.0, 0.2276], ["N", 0.6667, 0.1667, 0.2276], ["N", 0.8333, 0.5, 0.2276], ["N", 0.0, 0.8333, 0.2276], ["N", 1.0, 0.3333, 0.2276], ["H", 0.3333, 1.0, 0.2486], ["H", 0.1667, 0.1667, 0.2486], ["H", 0.3333, 0.5, 0.2486], ["H", 0.5, 0.8333, 0.2486], ["H", 0.6667, 0.6667, 0.2486], ["H", 0.6667, 0.1667, 0.2486], ["H", 0.8333, 0.5, 0.2486], ["H", 0.0, 0.8333, 0.2486], ["H", 1.0, 0.3333, 0.2486], ["Sr", 0.2145, 0.7156, 0.729], ["O", 0.4374, 0.2807, 0.7843], ["Si", 0.8621, 0.0206, 0.6284], ["O", 0.36, 0.6673, 0.9604], ["N", 0.8131, 0.6686, 0.8296], ["O", 0.5429, 0.6036, 0.7054], ["O", 0.9707, 0.2912, 0.7114], ["O", 0.3388, 0.5249, 0.7509], ["N", 0.6697, 0.8834, 0.7244], ["Si", 0.3787, 0.4876, 0.833], ["O", 0.9712, 0.5634, 0.7072], ["O", 0.69, 0.4959, 0.7876], ["O", 0.8684, 0.2308, 0.8659], ["Si", 0.0476, 0.6748, 0.9473], ["O", 0.6884, 0.3449, 0.6165], ["O", 0.6359, 0.5174, 0.8693], ["Si", 0.2536, 0.9716, 0.9421], ["Sr", 0.7043, 0.6617, 0.6548], ["Si", 0.9112, 0.8403, 0.8393], ["O", 0.8299, 0.818, 0.9177], ["O", 0.2117, 0.124, 0.8128], ["Si", 0.9462, 0.8675, 0.9404], ["N", 0.2807, 0.414, 0.8025], ["O", 0.5385, 0.2276, 0.8654], ["O", 0.9401, 0.9591, 0.9652], ["O", 0.3319, 0.9112, 0.6553], ["Sr", 0.4798, 0.8527, 0.7984], ["O", 0.44, 0.4794, 0.96], ["O", 0.5134, 0.9628, 0.9659], ["Si", 0.987, 0.3503, 0.95], ["O", 0.3121, 0.4974, 0.9145], ["O", 0.3954, 0.344, 0.8367], ["O", 0.8297, 0.1388, 0.6153], ["O", 0.9474, 0.5435, 0.8032], ["Si", 0.035, 0.8557, 0.7473], ["O", 0.8809, 0.8502, 0.7434], ["O", 0.7432, 0.8654, 0.6166], ["Si", 0.5951, 0.3432, 0.7708], ["O", 0.1151, 0.6525, 0.6615], ["O", 0.049, 0.6671, 0.9144], ["Si", 0.5681, 0.758, 0.6998], ["O", 0.839, 0.486, 0.66], ["Sr", 0.7763, 0.3272, 0.7237], ["O", 0.7693, 0.8216, 0.8568], ["Si", 0.2241, 0.4855, 0.7755], ["Sr", 0.3659, 0.3589, 0.7179], ["O", 0.1328, 0.1945, 0.7279], ["O", 0.5514, 0.0037, 0.8805], ["N", 0.3716, 0.0031, 0.9178], ["N", 0.0567, 0.9172, 0.8583], ["Sr", 0.6953, 0.5559, 0.9228], ["Si", 0.1907, 0.1879, 0.6319], ["Si", 0.0919, 0.6812, 0.7911], ["Si", 0.8316, 0.4811, 0.6262], ["Si", 0.9057, 0.3536, 0.8877], ["O", 0.9143, 0.2933, 0.92], ["Si", 0.3268, 0.2835, 0.8059], ["O", 0.9125, 0.7029, 0.9561], ["O", 0.8572, 0.2307, 0.9672], ["O", 0.8707, 0.0523, 0.6604], ["Si", 0.6661, 0.6523, 0.8461], ["O", 0.072, 0.353, 0.7638], ["N", 0.1829, 0.8448, 0.6156], ["Si", 0.4203, 0.9018, 0.901], ["O", 0.3061, 0.6854, 0.6218], ["O", 0.4417, 0.8009, 0.7033], ["O", 0.6656, 0.3733, 0.9595], ["Si", 0.1646, 0.8573, 0.8466], ["O", 0.8855, 0.1006, 0.7525], ["N", 0.3058, 0.1378, 0.6195], ["O", 0.8232, 0.619, 0.6158], ["O", 0.0279, 0.7181, 0.7627], ["Si", 0.5029, 0.0654, 0.8537], ["Si", 0.5095, 0.8262, 0.9522], ["Si", 0.5454, 0.9423, 0.7247], ["O", 0.6045, 0.0846, 0.7071], ["O", 0.737, 0.3986, 0.8337], ["Si", 0.9677, 0.6255, 0.678], ["O", 0.0165, 0.0406, 0.6173], ["Sr", 0.2758, 0.1422, 0.8753], ["N", 0.1912, 0.3285, 0.6194], ["O", 0.1203, 0.9863, 0.7681], ["O", 0.5188, 0.8551, 0.92], ["Si", 0.3137, 0.4991, 0.9476], ["O", 0.6831, 0.2652, 0.7729], ["N", 0.1874, 0.814, 0.9615], ["O", 0.5816, 0.3899, 0.7399], ["O", 0.1177, 0.878, 0.7195], ["O", 0.9292, 0.7459, 0.6738], ["N", 0.5299, 0.6339, 0.8284], ["Sr", 0.5906, 0.6231, 0.7608], ["Sr", 0.5976, 0.0024, 0.6593], ["Sr", 0.0162, 0.9913, 0.6924], ["O", 0.5904, 0.0698, 0.8271], ["Si", 0.1338, 0.649, 0.8876], ["O", 0.4814, 0.0341, 0.6147], ["Si", 0.6765, 0.3873, 0.8652], ["O", 0.9702, 0.4803, 0.6153], ["N", 0.1362, 0.8324, 0.8107], ["Si", 0.022, 0.2381, 0.7377], ["Sr", 0.6343, 0.1829, 0.9305], ["O", 0.2978, 0.4921, 0.8604], ["N", 0.1501, 0.3832, 0.9605], ["O", 0.6945, 0.8655, 0.7782], ["O", 0.1387, 0.2549, 0.8891], ["Si", 0.7876, 0.931, 0.7512], ["Si", 0.2261, 0.7548, 0.6384], ["O", 0.6337, 0.8052, 0.9636], ["Sr", 0.8169, 0.2361, 0.8114], ["N", 0.209, 0.6298, 0.7839], ["Si", 0.3263, 0.9976, 0.6266], ["O", 0.0988, 0.6969, 0.859], ["O", 0.18, 0.1854, 0.6648], ["Sr", 0.8955, 0.0382, 0.8863], ["O", 0.0019, 0.5136, 0.9602], ["N", 0.7828, 0.4032, 0.8916], ["O", 0.9496, 0.9334, 0.8106], ["O", 0.1045, 0.9479, 0.9279], ["N", 0.3309, 0.9671, 0.8535], ["O", 0.6157, 0.8005, 0.6684], ["Si", 0.8024, 0.5337, 0.8127], ["O", 0.299, 0.7443, 0.8931], ["Si", 0.1066, 0.9684, 0.8008], ["Si", 0.2026, 0.4202, 0.8874], ["Sr", 0.0328, 0.3289, 0.6598], ["O", 0.3093, 0.1057, 0.9627], ["O", 0.4533, 0.9139, 0.7516], ["N", 0.083, 0.4777, 0.887]]}, "definitions": "The barrier for holes is the channel's valence edge less the insulator's, and that for electrons is the insulator's conduction edge less the channel's. By our own rule, the glass's valence edge passes over one filled level for every 20 anions, which in oxides usually puts it 0.2 to 0.7 eV under the highest, and with nitrogen can put it further. Its conduction edge passes over up to as many empty levels that are spread over fewer than ten atoms.", "run_times": ["r²SCAN and HSE06 on the channel's crystal (4 atoms): 11 s on 16 vCPUs (Intel Xeon).", "melt, quench and vibrations of the glass with PET-MAD, 6 runs (117 atoms): 1,943 to 2,346 s each on 4 vCPUs (AMD EPYC).", "r²SCAN relaxation of the glass in the DFT code, 6 runs (117 atoms): 270 to 652 s each on 16 vCPUs (AMD EPYC, Intel Xeon).", "levels of the glass in the DFT code, once with HSE06 and twice with dielectric-dependent PBE0, 6 runs (117 atoms): 281 to 407 s each on 16 vCPUs (Intel Xeon).", "melt and quench of the insulator on the channel with PET-MAD, 10 runs (296 atoms): 750 to 1,705 s each on 16 vCPUs (AMD EPYC, Intel Xeon).", "r²SCAN relaxation of the stack in the DFT code, 10 runs (386 atoms): 484 to 1,129 s each on 16 vCPUs (Intel Xeon)."]}